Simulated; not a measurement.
{"formula": "TiNi3", "space_group": "P6_3/mmc", "property": "the elastic constants, and the bulk, shear and Young's moduli", "method": {"name": "small strains, starting from the crystal as relaxed in optB88-vdW", "program": "VASP 6.6.1", "run_in": "optB88-vdW", "as_run": ["VASP strained the relaxed crystal, in optB88-vdW."], "in_general": "The cell is strained slightly along each independent direction, its atoms are relaxed, and the elastic constants are read from the stresses, in the ground state's own method and magnetic order. The moduli are Hill's means for a dense polycrystal at 0 K. They say how a perfect crystal gives at first, and nothing of when it yields or breaks. Our DFT code, VASP or ABINIT gives the forces and stresses, and our own scripts fit the constants to them. Outside our DFT code they also relax the atoms, and they correct VASP's stress for its cutoff."}, "notes": ["VASP strained the relaxed crystal, in optB88-vdW."], "values": {"bulk_modulus_in_GPa": 197, "shear_modulus_in_GPa": 96, "Young's_modulus_in_GPa": 248}, "structure": {"cell": {"a": 5.094, "c": 8.312}, "sites": [["Ti", "2a", 0, 0, 0], ["Ti", "2c", "1/3", "2/3", 0.25], ["Ni", "6g", 0.5, 0, 0], ["Ni", "6h", 0.8284, 0.6568, 0.25]], "relaxed_in": "optB88-vdW", "starting_structure": "a measured one from the Crystallography Open Database"}, "notes_on_the_results": {"notes": ["Elastic constants in GPa (atoms relaxed under strains of about 2%, x along a and y in the plane of a and b): C₁₁ = 335, C₁₂ = 135, C₁₃ = 117, C₃₃ = 359, C₄₄ = 82.8.", "A polycrystal, by Hill's mean: bulk modulus 197 GPa, shear modulus 96.2 GPa, Young's modulus 248 GPa, Poisson's ratio 0.29."]}, "run_times": {"this_calculation": ["The learned potential PET-OMat, finite-difference Hessian to precondition DFT's relaxation, 4 runs (16 atoms): 14 s each on 4 vCPUs (Intel Xeon), summing to 56 s.", "VASP, optB88-vdW relaxation in a fixed cell for the elastic constants, 4 runs (16 atoms, 847 k-points): from 12 min (2 steps) to 77 min (3 steps) on 32 vCPUs (Intel Xeon), summing to 2.4 h.", "Together these used 78 vCPU-hours."]}}